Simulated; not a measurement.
{"material": "amorphous SiO₂/largely crystalline HfO₂ with an oxide layer of 75% Ga and 25% C", "family": "dipole layers between amorphous silica and largely crystalline hafnia", "design": {"dopant": "C", "codopant": "Ga", "share": 75}, "added_cations_1e14_per_cm2": {"C": 1.81, "Ga": 5.44}, "method": "Learned potentials made this structure. NEP89 quenched the two films, and PET-MAD relaxed them, and then, with every mass set to 25 u, melted the middle of the stack at 5000 K, held it at 3200 K for 4.5 ps, cooled it to 1400 K in 9 ps and then to 100 K, and relaxed it. r²SCAN at 500 eV (PAW, Γ point, dipole correction) then relaxed it for up to 12 steps, towards 0.12 eV/Å. Atoms tagged 0 stayed where the potentials put them, and those tagged 2 moved as one body. The undoped stacks' and crystalline oxides' values were calculated beforehand in the DFT code, with the same PAW files. A threshold shift is the vacuum step of a blank, which is the same stack with a layer of HfO₂, less this stack's. In trials with C alone, no chain of bonds joined the silica to the hafnia in 12 of 16 cells. The shift of such a cell is that of two separate faces with the oxide between them, and not of a bonded gate stack. About half of the carbon was free CO₂.", "check_against_measurements": "This method missed its check: for six elements, differences between mean shifts were 0.32 V off, where 0.25 was allowed and predicting no change gives 0.44. That supports a large change's direction, and not its size. The other quantities are unchecked. No measured shift was compared for C. No measured shift was compared for Ga.", "limits": "There is no silicon channel, gate metal or fixed charge, and the layer was put at the interface by hand. The potentials have no explicit long-range electrostatics. PET-MAD's energies favour large dipoles more than r²SCAN's do, so it probably exaggerates differences between layers. The slab's free faces can set its gap. The melt's height is fixed by an assumed volume for each oxide, which the added thickness mostly repeats.", "note": "This is one small glass. Its step scatters from glass to glass by 0.6 to 1.2 V, depending on the layer, so only the mean of many is a prediction. A state's shares are as the DFT code divides it among the atoms, and another division would give other shares.", "zero_of_the_shifts": "The blank only adds HfO₂ to HfO₂, which should shift nothing, yet its vacuum step lies 0.26 ± 0.05 V from that of the stack with no layer, for an unknown cause. So the zero of these shifts is unsure by about that much, and those from the blank were mostly more negative than the measured ones.", "threshold_shift_of_all_cells_V": {"mean": 0.051, "standard_error": 0.082, "cells": 126, "mean_from_the_stack_with_no_layer": 0.314}, "r2SCAN": {"vacuum_step_hafnia_less_silica_eV": -1.907, "slab_gap_eV": 3.677, "highest_filled_state_shares": {"O": 0.95, "Si": 0.0, "Hf": 0.01, "C": 0.01, "Ga": 0.03}, "lowest_empty_state_shares": {"O": 0.41, "Si": 0.0, "Hf": 0.59, "C": 0.0, "Ga": 0.01}, "threshold_shift_V": 0.414, "largest_force_left_eV_per_angstrom": 0.073, "dopants": {"C": {"effective_coordination_number": 2.49, "oxygen_bond_angstrom": 1.221, "share_of_its_oxygens_on_Si": 0.0, "share_of_its_oxygens_on_Hf": 0.0}, "Ga": {"effective_coordination_number": 4.02, "oxygen_bond_angstrom": 1.885, "share_of_its_oxygens_on_Si": 0.04, "share_of_its_oxygens_on_Hf": 0.74}}, "Si_O_Si_bridges": 47, "oxygens_on_one_Si": 2, "O_O_bonds": 0}, "HSE06_on_that_structure": {"vacuum_step_hafnia_less_silica_eV": -2.047, "slab_gap_eV": 4.776}, "structure_from_the_learned_potentials": {"cell_angstrom": [10.5, 10.5, 29.0], "elements": "O Si Si O O Si Si O O Si O O Si O O O O O Si O O O O O O O O O Si O O Si O O O Si Si O O O Si O O O Si O O Si O O Si Si Si O Si O O O O Si O O Si Si Si O Si Si O O O O Hf Hf O Hf Hf O O O Hf Hf O O O O O O O O O O Hf O O O Hf Hf Hf O O O O O O Hf O Hf O O O O O O O O O Hf Hf Hf O O O Hf O O O Hf O O Hf Hf Hf O O Hf O O Hf O O Hf O Hf O C O Ga Ga Ga O Ga O O O O O O O C O O Ga O Ga", "tags": "100010111110100100110000101010101110111100001000010111000110101000100110121112112212122212122221121221112221121211222221211111121211212222111122111111111111111111111", "positions_angstrom": [[10.17, 0.068, 9.951], [2.773, 7.508, 6.09], [5.548, 6.995, 6.894], [3.584, 1.217, 7.835], [2.611, 1.681, 10.461], [3.217, 6.475, 8.601], [0.02, 5.016, 10.584], [3.264, 0.144, 12.472], [4.224, 10.181, 10.091], [4.46, 9.864, 11.715], [8.344, 2.507, 9.192], [2.497, 7.604, 7.69], [2.256, 1.35, 12.05], [8.548, 8.969, 5.932], [0.393, 4.509, 6.669], [10.134, 8.896, 12.017], [6.854, 7.806, 7.406], [10.115, 5.268, 9.032], [3.843, 1.169, 9.477], [4.406, 8.35, 12.324], [9.142, 8.653, 8.503], [6.147, 5.694, 6.133], [2.276, 0.732, 5.703], [8.913, 0.657, 7.47], [1.552, 4.538, 10.933], [10.33, 0.14, 5.325], [0.705, 0.868, 12.191], [8.212, 4.478, 7.376], [10.034, 10.442, 11.586], [4.796, 1.503, 5.553], [9.359, 4.005, 11.135], [2.027, 4.667, 6.623], [2.928, 6.635, 10.166], [8.577, 0.29, 12.144], [5.097, 2.176, 9.784], [0.05, 9.358, 8.923], [5.398, 3.764, 9.593], [8.146, 9.047, 18.43], [5.923, 10.497, 12.053], [1.88, 7.902, 12.406], [6.69, 4.342, 6.833], [7.545, 0.778, 5.209], [4.416, 7.71, 5.938], [2.776, 3.269, 6.213], [7.215, 0.688, 11.392], [5.593, 3.934, 7.976], [2.401, 5.958, 5.655], [9.656, 5.201, 7.484], [9.346, 6.672, 6.874], [7.274, 2.304, 11.589], [8.824, 0.057, 5.937], [3.008, 5.296, 11.112], [0.668, 7.857, 11.369], [0.934, 8.343, 9.837], [1.202, 10.078, 6.03], [2.55, 5.073, 8.111], [4.798, 6.534, 8.255], [10.413, 6.427, 11.359], [4.186, 4.451, 10.405], [6.364, 1.635, 5.966], [6.788, 4.352, 10.218], [6.475, 1.238, 7.548], [7.998, 3.323, 10.562], [3.366, 1.736, 6.32], [7.773, 1.135, 8.532], [0.888, 9.844, 7.621], [3.263, 7.435, 13.106], [8.456, 7.984, 7.198], [6.737, 3.186, 5.721], [3.403, 5.852, 12.589], [7.316, 0.247, 9.811], [1.851, 8.677, 5.437], [4.983, 2.619, 19.741], [4.594, 2.156, 23.365], [0.257, 6.332, 14.337], [8.104, 3.951, 19.598], [3.169, 0.655, 17.795], [2.843, 1.007, 23.789], [9.893, 10.13, 20.162], [7.073, 6.179, 15.837], [2.84, 10.073, 22.262], [6.346, 10.072, 22.26], [4.938, 1.148, 18.408], [4.593, 3.409, 21.783], [9.968, 9.51, 15.39], [6.346, 8.699, 23.73], [9.844, 8.698, 23.741], [8.104, 8.661, 21.779], [0.759, 4.01, 18.007], [2.841, 6.26, 23.79], [6.422, 9.923, 20.16], [4.594, 0.684, 21.974], [9.841, 4.818, 22.266], [8.093, 5.937, 21.97], [6.344, 1.007, 23.788], [2.535, 7.234, 19.312], [7.857, 7.627, 19.736], [4.593, 7.406, 23.362], [1.182, 2.855, 19.683], [1.085, 8.66, 21.779], [8.096, 3.411, 21.782], [4.09, 9.136, 17.871], [2.926, 9.861, 20.09], [4.527, 4.009, 18.349], [1.092, 0.688, 21.973], [2.84, 4.82, 22.268], [4.592, 5.934, 21.976], [9.941, 2.398, 17.222], [6.11, 4.572, 20.184], [6.345, 3.448, 23.736], [2.988, 2.09, 19.777], [8.095, 0.687, 21.97], [4.013, 6.194, 17.242], [8.949, 7.174, 16.53], [1.092, 3.409, 21.786], [2.839, 8.7, 23.73], [6.343, 6.259, 23.789], [8.095, 2.154, 23.364], [6.343, 4.82, 22.265], [4.212, 4.175, 16.396], [4.594, 8.659, 21.779], [0.596, 1.696, 15.606], [10.222, 7.429, 19.657], [2.845, 7.978, 16.729], [10.044, 4.667, 20.19], [6.973, 2.116, 19.757], [2.551, 4.799, 20.051], [8.095, 7.406, 23.361], [1.252, 9.136, 17.67], [9.839, 3.446, 23.74], [8.187, 0.522, 19.336], [1.056, 9.008, 19.622], [1.09, 7.407, 23.363], [9.575, 2.25, 19.397], [9.84, 6.255, 23.791], [9.843, 10.068, 22.264], [9.843, 1.003, 23.791], [1.091, 5.935, 21.975], [4.29, 5.918, 19.219], [8.005, 5.9, 18.969], [3.41, 2.251, 16.353], [0.93, 5.921, 19.1], [2.843, 3.449, 23.741], [1.092, 2.153, 23.368], [3.195, 7.554, 14.728], [7.761, 7.236, 16.094], [5.991, 3.87, 15.741], [8.711, 9.322, 16.649], [0.903, 10.335, 15.953], [2.137, 2.523, 14.947], [1.149, 1.377, 18.17], [7.69, 4.467, 16.172], [2.702, 10.106, 15.963], [7.214, 8.391, 15.902], [8.619, 6.694, 13.518], [5.688, 7.378, 19.581], [9.616, 4.114, 15.783], [2.254, 4.355, 15.41], [8.136, 3.478, 17.652], [9.674, 6.53, 13.933], [8.741, 0.726, 17.359], [2.458, 2.5, 13.164], [4.757, 9.094, 19.654], [1.23, 6.476, 17.113], [0.684, 5.086, 16.063]]}, "structure_after_r2SCAN": {"cell_angstrom": [10.5, 10.5, 29.0], "elements": "O Si Si O O Si Si O O Si O O Si O O O O O Si O O O O O O O O O Si O O Si O O O Si Si O O O Si O O O Si O O Si O O Si Si Si O Si O O O O Si O O Si Si Si O Si Si O O O O Hf Hf O Hf Hf O O O Hf Hf O O O O O O O O O O Hf O O O Hf Hf Hf O O O O O O Hf O Hf O O O O O O O O O Hf Hf Hf O O O Hf O O O Hf O O Hf Hf Hf O O Hf O O Hf O O Hf O Hf O C O Ga Ga Ga O Ga O O O O O O O C O O Ga O Ga", "tags": "100010111110100100110000101010101110111100001000010111000110101000100110121112112212122212122221121221112221121211222221211111121211212222111122111111111111111111111", "positions_angstrom": [[10.229, 0.071, 9.96], [2.773, 7.508, 6.09], [5.548, 6.995, 6.894], [3.584, 1.217, 7.835], [2.603, 1.55, 10.346], [3.217, 6.475, 8.601], [0.012, 4.966, 10.563], [3.431, 0.152, 12.399], [4.344, 10.143, 10.012], [4.578, 9.822, 11.625], [8.324, 2.512, 9.19], [2.497, 7.604, 7.69], [2.341, 1.262, 11.941], [8.548, 8.969, 5.932], [0.393, 4.509, 6.669], [10.069, 8.819, 11.918], [6.854, 7.806, 7.406], [10.115, 5.268, 9.032], [3.898, 1.12, 9.433], [4.462, 8.285, 12.142], [9.142, 8.653, 8.503], [6.147, 5.694, 6.133], [2.276, 0.732, 5.703], [8.913, 0.657, 7.47], [1.533, 4.464, 10.888], [10.33, 0.14, 5.325], [0.847, 0.67, 12.226], [8.212, 4.478, 7.376], [10.091, 10.394, 11.586], [4.796, 1.503, 5.553], [9.345, 3.979, 11.136], [2.027, 4.667, 6.623], [2.902, 6.589, 10.157], [8.677, 0.361, 12.147], [5.122, 2.146, 9.78], [0.05, 9.358, 8.923], [5.395, 3.738, 9.584], [7.916, 9.267, 17.854], [6.045, 10.39, 12.031], [1.903, 7.96, 12.245], [6.69, 4.342, 6.833], [7.545, 0.778, 5.209], [4.416, 7.71, 5.938], [2.776, 3.269, 6.213], [7.292, 0.663, 11.389], [5.593, 3.934, 7.976], [2.401, 5.958, 5.655], [9.656, 5.201, 7.484], [9.346, 6.672, 6.874], [7.262, 2.279, 11.586], [8.824, 0.057, 5.937], [2.978, 5.227, 11.067], [0.652, 7.82, 11.281], [0.929, 8.294, 9.763], [1.202, 10.078, 6.03], [2.55, 5.073, 8.111], [4.798, 6.534, 8.255], [10.434, 6.38, 11.324], [4.162, 4.397, 10.375], [6.364, 1.635, 5.966], [6.768, 4.338, 10.233], [6.475, 1.238, 7.548], [7.976, 3.311, 10.567], [3.366, 1.736, 6.32], [7.773, 1.135, 8.532], [0.888, 9.844, 7.621], [3.277, 7.444, 12.908], [8.456, 7.984, 7.198], [6.737, 3.186, 5.721], [3.375, 5.827, 12.528], [7.382, 0.224, 9.811], [1.851, 8.677, 5.437], [4.77, 2.799, 19.166], [4.388, 2.403, 22.774], [-0.042, 6.644, 13.998], [7.891, 4.165, 19.006], [2.948, 0.873, 17.317], [2.637, 1.255, 23.198], [9.649, 10.363, 19.586], [6.733, 6.432, 15.411], [2.635, 10.321, 21.671], [6.14, 10.319, 21.669], [4.751, 1.3, 17.902], [4.387, 3.656, 21.192], [9.709, 9.778, 14.805], [6.14, 8.946, 23.139], [9.638, 8.946, 23.15], [7.898, 8.908, 21.187], [0.536, 4.197, 17.447], [2.635, 6.508, 23.199], [6.21, 10.193, 19.593], [4.388, 0.932, 21.383], [9.635, 5.066, 21.675], [7.887, 6.184, 21.379], [6.138, 1.254, 23.197], [2.225, 7.559, 18.715], [7.765, 7.816, 19.15], [4.387, 7.654, 22.771], [0.913, 3.03, 19.094], [0.879, 8.908, 21.187], [7.89, 3.658, 21.19], [3.883, 9.341, 17.387], [2.669, 10.151, 19.508], [4.441, 4.202, 17.779], [0.886, 0.935, 21.382], [2.634, 5.067, 21.677], [4.386, 6.181, 21.384], [9.661, 2.612, 16.639], [5.906, 4.851, 19.61], [6.139, 3.696, 23.145], [2.765, 2.35, 19.152], [7.889, 0.935, 21.379], [3.773, 6.368, 16.827], [8.639, 7.45, 15.967], [0.886, 3.657, 21.195], [2.633, 8.947, 23.139], [6.137, 6.506, 23.198], [7.889, 2.402, 22.772], [6.137, 5.068, 21.674], [3.98, 4.452, 15.856], [4.388, 8.906, 21.187], [0.365, 1.906, 15.106], [9.973, 7.642, 19.133], [2.61, 8.154, 16.366], [9.843, 4.875, 19.609], [6.757, 2.357, 19.209], [2.419, 5.102, 19.492], [7.889, 7.654, 22.77], [0.934, 9.325, 17.091], [9.633, 3.694, 23.149], [7.943, 0.736, 18.758], [0.832, 9.25, 19.043], [0.884, 7.655, 22.772], [9.318, 2.475, 18.808], [9.634, 6.502, 23.199], [9.638, 10.316, 21.672], [9.637, 1.251, 23.2], [0.885, 6.182, 21.383], [4.216, 6.052, 18.745], [7.817, 6.096, 18.36], [3.183, 2.519, 15.974], [0.729, 6.15, 18.573], [2.637, 3.697, 23.15], [0.886, 2.401, 22.777], [3.164, 7.639, 14.498], [7.429, 7.5, 15.581], [5.718, 4.125, 15.127], [8.449, 9.559, 16.052], [0.672, 10.517, 15.426], [1.942, 2.706, 14.571], [0.875, 1.534, 17.667], [7.408, 4.708, 15.611], [2.472, 10.347, 15.501], [6.896, 8.655, 15.363], [8.314, 6.77, 13.114], [5.536, 7.6, 19.048], [9.348, 4.347, 15.249], [2.003, 4.564, 14.896], [7.847, 3.67, 17.067], [9.371, 6.724, 13.557], [8.478, 0.952, 16.781], [2.502, 2.553, 12.877], [4.608, 9.296, 19.097], [0.972, 6.66, 16.612], [0.436, 5.274, 15.555]]}, "run_times": ["melt and quench of 2 cells with the learned potential PET-MAD, 64 runs (165 atoms): 2,053 to 5,381 s each on 4 vCPUs (AMD EPYC, Intel Xeon).", "r²SCAN relaxation, 126 runs (165 atoms): 139 to 1,157 s each on 16 vCPUs (AMD EPYC, Intel Xeon).", "HSE06 single point, 4 runs (165 atoms): 400 to 751 s each on 16 vCPUs (AMD EPYC, Intel Xeon)."]}